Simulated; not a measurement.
{"formula": "GdScO3", "space_group": "Pnma", "property": "relaxed structure and ground state", "method": {"name": "r²SCAN+D4", "program": "dft", "in_general": "The crystal is relaxed with density functional theory in a plane-wave PAW code, using r²SCAN+D4, with spin. That is r²SCAN, a meta-GGA functional, with the D4 correction for dispersion forces. DFT starts from a learned potential's guess (PET-MAD or PET-OMat) where that lies near the starting structure, and from the starting structure too where the guess goes far. A few collinear magnetic orders are tried wherever a moment survives, and the relaxation keeps the starting symmetry unless such an order lowers it. All this is at 0 K, for perfectly ordered crystals, without zero-point energy, spin–orbit coupling or a Hubbard U. D4 adds an attraction between pairs of atoms, whose strength goes by their elements, their numbers of neighbours and their estimated charges, and a term for triples. For many elements the pairs' strength can change abruptly with the number of neighbours, which put steps of up to 40 meV per atom in the energies of their measured crystals as we scaled the cells. Such steps turned up with Be, Na, Mg, K, Ca, Cr, Mn, Fe, Co, Ni, Rb, Sr, Tc, Ru, Pd, In, Sn, Cs, Ba, Eu, Re, Os, Tl and Pb, though seldom with some of them. Smaller ones, of up to about 7 meV per atom, also turned up with some of the other elements, most often Mo and W."}, "values": {"volume_Å3_per_atom": 12.42, "density_g_per_cm3": 6.69, "formation_energy_eV_per_atom": -3.865, "band_gap_eV": 4.64, "least_direct_gap_eV": 4.64, "magnetic_order": "antiferromagnetic", "net_spin_moment_μB_per_formula_unit": 0.0, "largest_atomic_spin_moment_μB": 6.85}, "structure": {"cell": {"a": 5.737, "b": 7.922, "c": 5.466}, "sites": [["Gd", "4c", 0.0607, 0.25, 0.4821], ["Sc", "4a", 0, 0, 0], ["O", "4c", 0.4501, 0.25, 0.6219], ["O", "8d", 0.1953, 0.5637, 0.6928]], "relaxed_in": "r²SCAN+D4", "starting_structure": "a measured one from the Crystallography Open Database", "before_relaxation": {"space_group": "Pnma", "cell": {"a": 5.742, "b": 7.926, "c": 5.482}, "sites": [["Gd", "4c", 0.0594, 0.25, 0.4839], ["Sc", "4a", 0, 0, 0], ["O", "4c", 0.4494, 0.25, 0.6201], ["O", "8d", 0.1956, 0.5623, 0.6927]]}}, "measured": ["Measured at an unlisted temperature: a = 5.742 Å, b = 7.926 Å and c = 5.482 Å (Zhurnal Neorganicheskoi Khimii 32, 2087, 1987; COD 1539552). The relaxed volume is 0.4% smaller. In the measured cell, the relaxed fractional coordinates put every atom within 0.02 Å of its measured place."], "notes_on_the_results": {"notes": ["Relaxed GdScO₃: space group Pnma, 20 atoms in the primitive cell, 12.42 Å³ per atom, 6.69 g/cm³", "Neighbours: Gd has 8 O at 2.26 to 2.85 Å [1 more O at 3.36 Å]. Sc has 6 O (2 at 2.08, 2 at 2.10 and 2 at 2.11 Å) [ScO₆ octahedron]. O1 has 2 Sc at 2.11 Å and 2 Gd at 2.26 and 2.36 Å. O2 has 2 Sc at 2.08 and 2.10 Å and 3 Gd (1 at 2.29, 1 at 2.58 and 1 at 2.85 Å). The shortest Gd–Sc distance is 3.21 Å, Gd–Gd 3.83 Å and Sc–Sc 3.96 Å.", "Formation energy: −3.865 eV per atom, from ferromagnetic hcp Gd (space group P6_3/mmc), hcp Sc (space group P6_3/mmc, ferromagnetic in r²SCAN+D4, unlike the real metal; the moments lower it by about 40 meV per atom) and O₂ molecules.", "Magnetism: antiferromagnetic, with no net moment. Spins are opposed in all of the Gd–Gd pairs at 3.83 Å and in all at 4.03 Å. The spins form alternating (110) layers, 2.3 Å apart. The pairs that O bridges at over 140° are Gd–O–Gd at 5.28 Å (154°), all parallel. The moments within atomic spheres, whose radii are about 0.4 of each atom's shortest bond and so grow with it, are Gd ±6.85 μB.", "This is the lowest state found from 14 collinear starts. On the structure relaxed from parallel spins, rougher runs with fewer k-points give the states these energies in meV per Gd, by the share of Gd–Gd pairs that are opposed: this order (all at 3.83 Å, all at 4.03 Å, all at 4.10 Å and none at 5.28 Å), −1.7; all at 3.83 Å, half at 4.03 Å, all at 4.10 Å and half at 5.28 Å, −1.4; all at 3.83 Å, none at 4.03 Å, all at 4.10 Å and all at 5.28 Å, −1.1; half at 3.83 Å, all at 4.03 Å, half at 4.10 Å and half at 5.28 Å, −1.0; parallel, 0. With the full k-points, and relaxed only where that promised a gain, this state lies 1.7 meV per Gd below parallel spins. This order promised next to none, so its structure is the one to which the parallel start relaxed. The list leaves out further states, from −0.9 up.", "Band gap (r²SCAN+D4): 4.64 eV, direct, at Γ."]}, "run_times": {"this_calculation": ["r²SCAN+D4 single point, 8 runs (20 atoms, spin-polarised): from 8 s to 28 s (both of those: 24 k-points, light settings) on 4 vCPUs, summing to 1.9 min.", "r²SCAN+D4 single point, 12 runs (spin-polarised): from 10 s (40 atoms, 12 k-points, light settings) to 40 s (20 atoms, 150 k-points) on 16 vCPUs, summing to 4.2 min.", "r²SCAN+D4 relaxation (20 atoms, 36 k-points, spin-polarised, 5 steps): 11 s on 16 vCPUs (AMD EPYC).", "r²SCAN+D4 single point with band energies, 2 runs (20 atoms, 150 k-points, spin-polarised): 18 s (bands at 5 k-points) and 50 s (bands at 74 k-points) on 16 vCPUs (AMD EPYC).", "Together these used 96 vCPU-minutes."]}}